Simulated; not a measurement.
{"formula": "PrCo2P2", "space_group": "I4/mmm", "property": "surface energy and work function", "of": {"face": "(0 0 1)", "terminations": ["P, with 2 Co at 1.09 Å beneath it as cut", "Pr, with P at 1.51 Å beneath it as cut"]}, "method": {"name": "r²SCAN on a slab", "program": "our DFT code", "known_error": "In our r²SCAN tests on four faces of Fe and Ni, work functions were 0.25 to 1.0 eV too low, and Fe's mean surface energy matched measurement; other magnets' are untested."}, "notes": ["The slab was started in the crystal's magnetic order, and no other was tried at the face.", "The surface stress is rough: in our test on one face of a metal, it went from 0.8 to 1.9 N/m with the mesh and the thickness.", "The moments are sizes, for each element's outermost atoms, however deep those lie. Each is within a sphere whose radius is about 0.4 of its atom's shortest bond, so a change in that bond at the face changes the value by that alone.", "The cut breaks 27.0 Pr–Co (3.24 Å) and 27.0 Pr–P (3.11 Å) bonds per nm², for the two new faces together.", "The slab's two sides differ, so its energy and stress are their means, and any pair of numbers is in the order of the terminations.", "The slab is bare and stoichiometric. A learned potential (PET-OMat) chose its cut and starting positions, from which r²SCAN relaxed it, with its middle held. A reconstruction may have been missed, and no other thickness was tried.", "The remaining notes are on the crystal's structure and ground state.", "Pr is calculated as trivalent, with its 4f electrons held in the core, so their moment and levels are left out. Its PAW file is pslibrary's, regenerated with an added f projector that was set by agreement with VASP.", "r²SCAN puts the magnetic metals Cr, Fe and Co too low in energy beside many of their compounds, so one that has been made can seem unstable, most of all where that element is among its competing phases.", "r²SCAN can give a metal moments that are too large, or that the real one lacks, and can choose the wrong order."], "caution": "Some of these results are doubtful; see the notes after them.", "values": {"mean_surface_energy_J_per_m2": 1.28, "work_function_eV": [5.09, 3.03], "mean_tensile_surface_stress_averaged_over_directions_N_per_m": 0.8, "outer_atoms_move_out_from_slab_middle_A": [{"P": -0.06}, {"Pr": -0.28}], "moment_within_spheres_of_topmost_atoms_μB": [{"Co": 0.68}, {"Co": 0.94}], "their_moment_within_spheres_in_the_crystal_μB": [{"Co": 0.84}, {"Co": 0.84}]}, "structure": {"cell": {"a": 3.849, "c": 10.407}, "sites": [["Pr", "2a", 0, 0, 0], ["Co", "4d", 0, 0.5, 0.25], ["P", "4e", 0, 0, 0.3545]], "relaxed_in": "r²SCAN", "starting_structure": "a calculated one from the Materials Project", "slab": {"atoms": 10, "thickness_A": 10.4, "surface_cell": {"a": 3.85, "b": 3.85, "gamma": 90.0}}}, "ground_state": {"method": "r²SCAN", "program": "our DFT code", "energy_above_hull_meV_per_atom": 1, "magnetic_order_without_4f_moments": "ferromagnetic"}, "notes_on_the_results": {"notes": ["Those differ slightly, which adds to the error of any difference between the runs, and can by itself fail a check.", "Another cut of this face gives 1.25 J/m².", "The remaining notes are on the crystal's structure and ground state.", "Learned potentials relaxed some other structures of this formula and put them higher, and DFT didn't calculate them, so one may still be lower."]}, "run_times": {"this_property": ["The learned potential PET-OMat, first guess at the structure, which DFT may not use (5 atoms): 8 s on 4 vCPUs (AMD EPYC).", "The learned potential PET-OMat, screening and relaxations of candidate slabs, 3 runs (at most 96 atoms): from 26 s (1 face) to 85 s (12 faces) on 16 vCPUs, summing to 2.6 min.", "Our DFT code, r²SCAN relaxation in a fixed cell, 3 runs (spin-polarised, cell with vacuum): from 19 s (10 atoms, 100 k-points, 4 steps) to 57 s (20 atoms, 50 k-points, 6 steps) on 16 vCPUs (AMD EPYC), summing to 2.0 min.", "Our DFT code, r²SCAN single point, 8 runs (spin-polarised): from 17 s (10 atoms, 225 k-points, cell with vacuum) to 70 s (20 atoms, 105 k-points, cell with vacuum) on 16 vCPUs (AMD EPYC), summing to 6.1 min.", "Our DFT code, r²SCAN relaxation in a fixed cell (20 atoms, 50 k-points, spin-polarised, cell with vacuum, 8 steps): 13 min on 16 vCPUs (AMD EPYC).", "Together these used 6.4 vCPU-hours.", "These runs were for 4 cuts of its faces together."]}}